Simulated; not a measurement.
{"formula": "Y2ZrO5", "space_group": "Pnma", "property": "band gap", "method": {"name": "HSE06, without phonons or spin–orbit coupling, but for the values that name the coupling", "program": "dft"}, "structure": {"cell": {"a": 9.63, "b": 6.559, "c": 5.972}, "sites": [["Y", "8d", 0.1747, 0.0015, 0.0176], ["Zr", "4c", 0.0055, 0.25, 0.5611], ["O", "4c", 0.004, 0.25, 0.9421], ["O", "4c", 0.1843, 0.25, 0.3331], ["O", "4c", 0.2926, 0.25, 0.8117], ["O", "8d", 0.0949, 0.5283, 0.6538]], "relaxed_in": "r²SCAN", "starting_structure": "a calculated one from the Alexandria database"}, "values": {"band_gap_eV": 4.7, "gap_type": "direct", "valence_top_at": "Γ", "conduction_bottom_at": "Γ", "least_direct_gap_eV": 4.7, "band_gap_with_spin_orbit_eV": 4.69}, "ground_state": {"method": "r²SCAN", "program": "dft", "energy_above_hull_meV_per_atom": 30, "band_gap_eV": 3.7, "magnetic_order": "none"}, "notes_on_the_results": {"notes": ["The gap with spin–orbit coupling is HSE06's, less the 0.01 eV that the coupling takes from the gap in r²SCAN on this structure."], "on_the_method": {"known_error": "In our tests on crystals other than halides to which it gave 4 to 6 eV, HSE06 missed 14 measured band gaps by 0.4 eV on average, nearly always too narrow, and 28 edges of absorption by as much, either way."}}, "run_times": {"this_property": ["HSE06 single point with band energies (32 atoms, 18 k-points, bands at 5 k-points): 33 s on 16 vCPUs (AMD EPYC).", "r²SCAN+SOC single point with band energies (32 atoms, 24 k-points, with a search for the band edges over many further k-points): 23 s on 16 vCPUs (AMD EPYC).", "Together these used 15 vCPU-minutes.", "Of these, the runs added for a study of the band edges with spin–orbit coupling (methods run: r²SCAN+SOC) used 6.1 vCPU-minutes.", "A calculation may also rest on runs that weren't added for it."]}}